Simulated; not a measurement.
{"formula": "La2AgAu4Ge3", "space_group": "P-4m2", "property": "optical response and colour of a metal", "method": {"name": "r²SCAN", "program": "dft", "known_error": "In our tests on 21 metals, its reflectance near 633 nm missed the measured one by 4 percentage points in the median, but by 19 to 28 in copper, TiN and AuAl₂, and in an earlier test by 38 in VN."}, "notes": ["The spectrum is that of independent particles, without local fields or spin–orbit coupling. The free electrons' damping isn't calculated, but taken as 0.1 eV. The transitions between bands are smeared by 0.1 eV, and their lifetimes, which would smooth peaks and dips, are left out.", "A reflectance is a flat surface's at normal incidence, and the colour is that of its mirror reflection in daylight. They and ε are means over polarisations. The film is free-standing and has that mean ε, and the sunlight is AM1.5G. The sphere is far smaller than the wavelength, and a value for a range is a mean over photon energy.", "r²SCAN puts the filled d bands of Au too high, so any transitions from them begin too low, in a true metal by some tenths of an eV. r²SCAN misplaces the f levels of La, so the transitions from or to them are unreliable.", "The lowest plasmon is taken as the first energy at which ε₁ rises through zero with an ε₂ under 2, or under 5 if that zero is sharp. The strongest peak of energy loss can lie far higher. Over 8 eV ε₁ often grazes zero, so the plasmon can be many eV wide, and another zero could have counted. Its energy hasn't been tested against measurement."], "values": {"unscreened_plasma_energy_of_free_electrons_eV": 4.1, "least_unscreened_plasma_energy_over_polarisations_eV": 3.63, "polarisation_of_plasmon_and_onset": "across c", "lowest_plasmon_eV": 12.33, "interband_onset_eV": null, "reflectance_percent": {"450 nm": 50, "550 nm": 55, "633 nm": 56, "650 nm": 56}, "permittivity_at_633_nm": {"ε1": 0.68, "ε2": 23}, "interband_ε2": {"0.5 eV": 59, "0.75 eV": 38, "1 eV": 29, "1.25 eV": 20, "1.5 eV": 18, "2 eV": 22, "3 eV": 12, "5 eV": 7.2}, "colour_CIELAB": {"L*": 79, "a*": 0, "b*": 4, "C*": 4}, "sunlight_absorbed_by_an_opaque_piece_percent": 43, "daylight_through_a_10_nm_film_percent": 23, "width_of_hyperbolic_range_eV": 0.0, "absorption_of_a_small_sphere_in_water_um2_per_um3": {"400 to 700 nm": 17, "700 to 1350 nm": 6.2}, "mean_interband_ε2_from_800_to_2500_nm": 31}, "structure": {"cell": {"a": 4.483, "c": 10.614}, "sites": [["La", "2g", 0, 0.5, 0.2576], ["Ag", "1a", 0, 0, 0], ["Au", "1c", 0.5, 0.5, 0.5], ["Au", "1d", 0, 0, 0.5], ["Au", "2g", 0, 0.5, 0.8642], ["Ge", "1b", 0.5, 0.5, 0], ["Ge", "2g", 0, 0.5, 0.631]], "relaxed_in": "r²SCAN", "starting_structure": "a calculated one from the Alexandria database"}, "ground_state": {"method": "r²SCAN", "program": "dft", "energy_above_hull_meV_per_atom": 35, "magnetic_order": "none"}, "notes_on_the_results": {"notes": ["The free electrons' plasma energy is 4.10 eV (4.3 across c and 3.6 along c). The plasmon is given for light polarised across c, where the crystal conducts best. That polarisation's ε₁ first rises through zero at 1.27 eV, but with an ε₂ of 20 that is too damped to count as a plasmon. The lowest zero that is sharp, or has little loss, is the plasmon at 12.33 eV.", "Up to 8 eV, the mean ε₂ of the transitions between bands has a local peak of 23 at 1.9 eV. For light polarised across c, the ε₂ of the transitions between bands is already over 1 at 0.3 eV, the lowest energy that is looked at, so no onset is given. A clear window, in which it stays under 1 just above the plasmon, is looked for only where the plasmon lies under 5 eV.", "At 633 nm, by axis, ε is 3.8 + 26i across c and −5.5 + 17i along c. Depending on the polarisation, it reflects 55% across c and 58% along c, a contrast of 3 points.", "The absorption of a small sphere of it in water has no strong, clear peak between 0.5 and 5 eV, but rises to 63 μm² per μm³ by 5 eV. The sphere's plasmon needs ε₁ near −3.5 and a small ε₂.", "From 1.27 eV to 2.13 eV, ε₁ is negative for one polarisation and positive for another. But to count as hyperbolic it has to be larger in size than ε₂ in both, and no such range is 0.05 eV wide. Within that stretch it comes nearest at 1.88 eV, where ε is 7.1 + 26i across c and −5.1 + 18i along c."]}, "run_times": {"this_property": ["r²SCAN single point with independent-particle optics (10 atoms, 294 k-points, 147-point k-mesh for the optics, 167 bands, k·p interpolation between the k-points): 90 s on 4 vCPUs (Intel Xeon)."]}}